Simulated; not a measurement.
{"formula": "SrZn2Ge2", "space_group": "I4/mmm", "property": "surface energy and work function", "of": {"face": "(1 0 3)", "termination": "Zn, with Ge at 0.30 Å beneath it as cut"}, "method": {"name": "r²SCAN on a slab", "program": "dft", "known_error": "In our r²SCAN tests, work functions were 0.2 eV too low on average and up to 0.7 (37 faces of 16 crystals), and five elements' mean surface energies within 21% of measurement; compounds' are untested."}, "notes": ["The surface stress is rough: in our test on one face of a metal, it went from 0.8 to 1.9 N/m with the mesh and the thickness.", "The cut breaks 16.2 Sr–Zn (3.42 Å), 10.8 Sr–Ge (3.35 Å), 5.4 Zn–Ge (2.58 Å) and 2.7 Ge–Ge (2.53 Å) bonds per nm², besides 5.4 Zn–Zn (3.11 Å) contacts, for the two new faces together.", "The slab is bare and stoichiometric. A learned potential (PET-OMat) chose its cut and starting positions, from which r²SCAN relaxed it, with its middle held. A reconstruction may have been missed, and no other thickness was tried."], "structure": {"cell": {"a": 4.394, "c": 10.498}, "sites": [["Sr", "2a", 0, 0, 0], ["Zn", "4d", 0, 0.5, 0.25], ["Ge", "4e", 0, 0, 0.3794]], "relaxed_in": "r²SCAN", "starting_structure": "a calculated one from the Materials Project", "slab": {"atoms": 30, "thickness_A": 16.4, "surface_cell": {"a": 4.39, "b": 8.71, "gamma": 104.6}}}, "values": {"surface_energy_J_per_m2": 0.57, "work_function_eV": 3.85, "tensile_surface_stress_averaged_over_directions_N_per_m": 2.0, "outer_atoms_move_out_from_slab_middle_A": {"Zn": -0.34}}, "ground_state": {"method": "r²SCAN", "program": "dft", "energy_above_hull_meV_per_atom": 0, "magnetic_order": "none"}, "run_times": {"this_property": ["The learned potential PET-OMat, first guess at the structure, which DFT may not use (5 atoms): 9 s on 4 vCPUs (AMD EPYC).", "The learned potential PET-OMat, screening and relaxations of candidate slabs, 3 runs (at most 112 atoms): from 40 s (1 face) to 3.0 min (13 faces) on 16 vCPUs (AMD EPYC), summing to 4.4 min.", "r²SCAN relaxation in a fixed cell, 4 runs (cell with vacuum): from 43 s (30 atoms, 45 k-points, 4 steps) to 64 s (30 atoms, 45 k-points, 6 steps) on 16 vCPUs (AMD EPYC), summing to 3.4 min.", "r²SCAN single point, 6 runs: from 19 s (10 atoms, 1,183 k-points) to 63 s (20 atoms, 169 k-points, cell with vacuum) on 16 vCPUs (AMD EPYC), summing to 4.6 min.", "r²SCAN single point, 2 runs (5 atoms): 34 s (2,704 k-points) and 52 s (2,184 k-points) on 4 vCPUs (AMD EPYC).", "Together these used 3.4 vCPU-hours.", "These runs were for 4 cuts of its faces together."]}}